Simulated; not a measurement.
{"formula": "BaBr2F8", "space_group": "I-4", "property": "phonon spectrum", "method": {"name": "harmonic phonons by finite displacements in r²SCAN", "program": "The DFT code for the forces and phonopy 4.13 for the interpolation, with our own scripts for the force constants and sums", "known_error": "In our tests of r²SCAN on insulators without moments, the highest optical frequency at Γ, without any longitudinal shift, was typically 1.3% from the measured one (91 crystals) and the entropy at 298 K 1.2% (62), with nine in ten within about 6 and 4%, but one soft polar mode was 30% too low."}, "notes": ["The force constants are from frozen waves at 4 distinct wavevectors, on a superlattice that is at least 15 Å across.", "The LO–TO splitting is from Born charges and ε∞ found by perturbation theory with r²SCAN.", "The optical frequencies at Γ are without the shift of the longitudinal modes.", "The sums over the modes are given whether or not the crystal survives to each temperature, and leave out anharmonicity and thermal expansion.", "An instability between the calculated wavevectors could be missed, as could a weak one to a uniform strain.", "The Debye temperature is that of a Debye spectrum with the same mean frequency, and can lie far from the usual one, which rests on the sound waves.", "Wavevectors q are in the reciprocal axes of the conventional cell. After ≡ comes the shortest equivalent one.", "The remaining notes are on the crystal's structure and ground state.", "The gap of a halide in r²SCAN is typically 25 to 35% too narrow, by our tests."], "caution": "Some of these results are doubtful; see the notes after them.", "values": {"has_imaginary_modes": null, "highest_frequency_cm-1": 576, "optical_frequencies_at_gamma_cm-1": [44, 46, 46, 52, 57, 60, 60, 68, 68, 71, 80, 81, 89, 90, 90, 96, 97, 97, 105, 109, 110, 110, 122, 123, 134, 134, 146, 177, 177, 182, 183, 188, 191, 191, 191, 203, 206, 206, 211, 263, 263, 267, 278, 298, 307, 307, 313, 403, 417, 417, 430, 449, 450, 454, 454, 475, 484, 484, 484, 525, 525, 532, 534], "highest_longitudinal_frequency_at_gamma_cm-1": 576, "frequencies_at_zone_boundary_cm-1": {"q = (0, 0, 1) ≡ (1, 0, 0)": [10, 33, 33, 42, 42, 53, 53, 64, 64, 65, 66, 70, 70, 79, 82, 82, 84, 88, 105, 106, 106, 110, 118, 122, 122, 126, 127, 127, 133, 138, 175, 176, 184, 184, 185, 189, 189, 202, 204, 207, 207, 211, 263, 263, 272, 273, 303, 303, 309, 319, 404, 404, 417, 431, 439, 442, 442, 467, 468, 468, 518, 527, 530, 530, 553, 575], "q = (1/2, 0, 1/2)": [24, 26, 39, 43, 46, 49, 50, 54, 60, 64, 66, 68, 72, 75, 83, 86, 87, 89, 96, 101, 102, 110, 112, 113, 119, 124, 127, 135, 136, 141, 176, 176, 180, 182, 186, 191, 194, 196, 201, 205, 208, 214, 264, 266, 268, 278, 304, 305, 309, 317, 412, 415, 423, 431, 434, 456, 457, 460, 467, 487, 495, 525, 527, 529, 533, 562], "q = (1/2, 1/2, 0)": [24, 29, 35, 42, 49, 51, 55, 57, 62, 63, 65, 66, 71, 74, 78, 80, 92, 92, 100, 102, 103, 105, 110, 113, 115, 121, 132, 134, 138, 143, 173, 175, 181, 185, 190, 191, 192, 196, 202, 207, 208, 208, 264, 266, 271, 272, 303, 304, 308, 315, 407, 410, 421, 430, 439, 451, 459, 460, 468, 483, 516, 521, 525, 532, 544, 568]}, "dispersion_cm-1": {"(ζ, 0, 0)": {"ζ = 0": [0, 0, 0, 44, 46, 47, 52, 57, 60, 64, 68, 71, 75, 80, 81, 89, 90, 90, 96, 97, 99, 105, 109, 110, 116, 122, 123, 134, 146, 147, 177, 179, 182, 183, 188, 191, 191, 192, 203, 206, 206, 211, 263, 265, 267, 278, 298, 307, 313, 314, 403, 417, 429, 430, 449, 450, 454, 475, 483, 484, 484, 519, 525, 532, 534, 576], "ζ = 1/2*": [15, 18, 35, 44, 48, 49, 50, 56, 59, 65, 67, 70, 74, 78, 80, 83, 90, 91, 97, 102, 104, 108, 111, 112, 119, 122, 126, 132, 141, 145, 174, 177, 179, 184, 188, 192, 193, 197, 203, 204, 208, 211, 263, 265, 269, 275, 300, 306, 308, 316, 403, 415, 422, 431, 433, 448, 454, 460, 469, 486, 515, 522, 526, 534, 541, 573], "ζ = 1": [10, 33, 33, 42, 42, 53, 53, 64, 64, 65, 66, 70, 70, 79, 82, 82, 84, 88, 105, 106, 106, 110, 118, 122, 122, 126, 127, 127, 133, 138, 175, 176, 184, 184, 185, 189, 189, 202, 204, 207, 207, 211, 263, 263, 272, 273, 303, 303, 309, 319, 404, 404, 417, 431, 439, 442, 442, 467, 468, 468, 518, 527, 530, 530, 553, 575]}, "(ζ, ζ, 0)": {"ζ = 0": [0, 0, 0, 44, 46, 47, 52, 57, 60, 64, 68, 71, 75, 80, 81, 89, 90, 90, 96, 97, 99, 105, 109, 110, 116, 122, 123, 134, 146, 147, 177, 179, 182, 183, 188, 191, 191, 192, 203, 206, 206, 211, 263, 265, 267, 278, 298, 307, 313, 314, 403, 417, 429, 430, 449, 450, 454, 475, 483, 484, 484, 519, 525, 532, 534, 576], "ζ = 1/4*": [13, 17, 33, 38, 46, 50, 53, 56, 58, 64, 65, 70, 76, 78, 79, 84, 90, 93, 96, 100, 103, 108, 109, 113, 115, 119, 125, 135, 142, 145, 175, 177, 182, 184, 188, 189, 193, 196, 201, 206, 207, 210, 264, 266, 267, 276, 300, 307, 309, 315, 404, 416, 424, 430, 444, 448, 459, 463, 470, 486, 509, 519, 525, 533, 537, 573], "ζ = 1/2": [24, 29, 35, 42, 49, 51, 55, 57, 62, 63, 65, 66, 71, 74, 78, 80, 92, 92, 100, 102, 103, 105, 110, 113, 115, 121, 132, 134, 138, 143, 173, 175, 181, 185, 190, 191, 192, 196, 202, 207, 208, 208, 264, 266, 271, 272, 303, 304, 308, 315, 407, 410, 421, 430, 439, 451, 459, 460, 468, 483, 516, 521, 525, 532, 544, 568]}, "(0, 0, ζ)": {"ζ = 0": [0, 0, 0, 46, 46, 47, 52, 57, 60, 60, 68, 68, 71, 80, 84, 90, 90, 96, 97, 97, 98, 105, 110, 110, 111, 122, 129, 134, 134, 160, 177, 177, 182, 183, 191, 191, 191, 191, 203, 206, 206, 211, 263, 263, 267, 278, 307, 307, 313, 318, 403, 417, 417, 434, 449, 450, 454, 454, 475, 484, 484, 525, 525, 531, 534, 551], "ζ = 1/2*": [25, 25, 32, 43, 49, 49, 55, 56, 56, 57, 68, 69, 69, 76, 84, 87, 87, 95, 101, 104, 104, 108, 109, 109, 115, 120, 131, 135, 135, 148, 180, 180, 180, 181, 183, 190, 190, 198, 199, 207, 207, 215, 263, 263, 268, 279, 306, 306, 310, 319, 412, 412, 415, 432, 436, 449, 449, 465, 475, 475, 494, 527, 528, 528, 532, 566], "ζ = 1": [10, 33, 33, 42, 42, 53, 53, 64, 64, 65, 66, 70, 70, 79, 82, 82, 84, 88, 105, 106, 106, 110, 118, 122, 122, 126, 127, 127, 133, 138, 175, 176, 184, 184, 185, 189, 189, 202, 204, 207, 207, 211, 263, 263, 272, 273, 303, 303, 309, 319, 404, 404, 417, 431, 439, 442, 442, 467, 468, 468, 518, 527, 530, 530, 553, 575]}}, "density_of_states": {"bin_width_cm-1": 40, "percent_of_modes": [5, 17, 17, 7, 12, 6, 6, 6, 0, 0, 7, 7, 3, 6, 1]}, "mean_frequency_cm-1": 223, "mean_frequency_by_element_cm-1": {"Ba": 85, "Br": 217, "F": 242}, "debye_temperature_of_the_mean_frequency_K": 428, "widest_gap_cm-1": 84, "branch_groups": [{"branches": 30, "range_cm-1": [0, 160], "kinetic_energy_percent": {"F": 59, "Br": 22, "Ba": 19}}, {"branches": 12, "range_cm-1": [173, 215], "kinetic_energy_percent": {"F": 94}}, {"branches": 4, "range_cm-1": [263, 280], "kinetic_energy_percent": {"F": 96}}, {"branches": 4, "range_cm-1": [298, 319], "kinetic_energy_percent": {"F": 58, "Br": 41}}, {"branches": 16, "range_cm-1": [403, 576], "kinetic_energy_percent": {"F": 80, "Br": 19}}], "zero_point_energy_meV_per_atom": 41.5, "vibrational_free_energy_meV_per_atom": {"50 K": 40, "100 K": 36, "200 K": 16, "298 K": -13, "600 K": -143, "1000 K": -373}, "vibrational_entropy_J_per_K_mol_atoms": {"50 K": 5.4, "100 K": 12.8, "200 K": 24.3, "298 K": 32.6, "600 K": 48.8, "1000 K": 61.3}, "isochoric_heat_capacity_J_per_K_mol_atoms": {"50 K": 7.8, "100 K": 13.6, "200 K": 19.5, "298 K": 21.9, "600 K": 24.1, "1000 K": 24.6}, "isochoric_specific_heat_at_298_K_J_per_g_K": 0.537, "mean_on_site_force_constant_N_per_m": {"Ba": 81, "Br": 362, "F": 94}, "rms_displacement_along_one_axis_at_298_K_Å": null, "rms_displacement_along_one_axis_at_0_K_Å": null, "rms_displacement_by_axis_at_298_K_Å": null}, "structure": {"cell": {"a": 9.672, "c": 8.022}, "sites": [["Ba", "2a", 0, 0, 0], ["Ba", "2c", 0, 0.5, 0.25], ["Br", "8g", 0.1576, 0.2233, 0.6348], ["F", "8g", 0.0161, 0.8207, 0.7309], ["F", "8g", 0.0592, 0.775, 0.2519], ["F", "8g", 0.0848, 0.382, 0.5318], ["F", "8g", 0.1601, 0.2456, 0.0435]], "relaxed_in": "r²SCAN", "starting_structure": "a calculated one from the Materials Project"}, "ground_state": {"method": "r²SCAN", "program": "dft", "energy_above_hull_meV_per_atom": 0, "magnetic_order": "none"}, "notes_on_the_results": {"notes": ["No mode is imaginary at the wavevectors that were calculated. Between them the interpolation dips to 7i cm⁻¹ in a few modes, which is probably its own error. Calculated directly at q = (1/8, 3/8, 0), where it gave 5i, the lowest mode is 8 cm⁻¹.", "The mode of 10 cm⁻¹ at the zone-boundary point q = (0, 0, 1) ≡ (1, 0, 0) is within the calculation's noise of zero, and so might be imaginary.", "The zone's boundary is listed only where a wave doubles the cell. The softest mode there has 58% of its kinetic energy on F, 31% on Ba and 10% on Br. F moves furthest.", "The displacements are unsettled and may be far off, and the sums at 50 to 200 K are less sure than the rest, since they rest on the longest waves, which the interpolation makes too soft.", "The dispersion's lines are in the reciprocal axes of the conventional cell, and run from Γ up to the wave that doubles the primitive cell. A point with * is interpolated, which is least sure for the lowest branches, and can make a real mode imaginary. At ζ = 0 the longitudinal modes have their shift for that direction. Here the interpolation may well make the lowest modes too soft."]}, "run_times": {"this_property": ["r²SCAN single point, 36 runs (22 atoms): from 15 s (32 k-points) to 29 s (40 k-points) on 4 vCPUs (AMD EPYC), summing to 13 min.", "r²SCAN single point, 149 runs: from 12 s (44 atoms, 16 k-points) to 1.7 min (176 atoms, 5 k-points) on 16 vCPUs (AMD EPYC), summing to 77 min.", "r²SCAN DFPT permittivity and Born charges with their ground state (22 atoms, 3×3×3 k-mesh, further k-points of its own for the field's response): 14 s on 16 vCPUs (AMD EPYC).", "phonopy, phonon spectrum and thermal properties from given force constants (22 atoms): 10 s on 4 vCPUs (AMD EPYC).", "phonopy, phonon density of states from given force constants (22 atoms): 6 s on 4 vCPUs (AMD EPYC).", "phonopy, phonon dispersion from given force constants (22 atoms): 2 s on 4 vCPUs (AMD EPYC).", "Together these used 21 vCPU-hours."]}}